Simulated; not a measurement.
{"formula": "Ba4AgIn3", "space_group": "P4/mmm", "property": "relaxed structure and formation energy", "method": {"name": "r²SCAN", "program": "dft", "known_error": "On alloys and other crystals with few anions or none in our tests, it missed measured formation enthalpies by 0.05 eV per atom and volumes by 1.5% on average. Its competing phases and elements may have used any of our builds. Put on one zero, their energies agreed within 0.13 meV per atom in nine of ten, but about one magnetic run in fifty ended in another state."}, "notes": ["A learned potential took the relaxation's first steps, and DFT finished it. No distortion of lower symmetry was looked for, except any that an order of spins or orbitals brings, so the crystal may be unstable against one.", "The hull is built from a list of measured and predicted phases of these elements, in the same method. Most of those were relaxed by a learned potential and then loosely by DFT, which in a few left the potential's cell as it was.", "In our tests the cohesive energies of 22 transition metals missed by 0.4 eV per atom on average, and a compound carries its elements' errors in proportion.", "The states at the Fermi level are averaged over about 0.1 eV.", "A label such as Ba1 counts that element's sites, in the structure's order.", "The formation energy is relative to bcc Ba, fcc Ag and tetragonal In.", "Our list of phases has no other structure of this formula, so none was compared."], "caution": "Some of these results are doubtful; see the notes after them.", "values": {"formation_energy_eV_per_atom": -0.445, "energy_above_hull_meV_per_atom": 56, "cohesive_energy_eV_per_atom": 2.72, "band_gap_eV": 0.0, "states_at_fermi_level_per_eV_per_atom": 0.71, "unenhanced_sommerfeld_coefficient_mJ_per_K2_per_mol_of_atoms": 1.68, "density_g_per_cm3": 5.52, "volume_Å3_per_atom": 37.67, "magnetic_order": "antiferromagnetic", "kind_of_order_is_decided_in_this_method": false, "net_moment_μB_per_formula_unit": 0.0, "dimensions_of_bonding": 3, "is_polar": false, "nearest_neighbours_Å": {"Ba–Ag": 3.61, "Ba–In": 3.67}, "neighbours": {"Ba1": "4 Ag at 3.61 Å, 4 In at 3.68 Å and 6 Ba (1 at 4.10, 4 at 4.21 and 1 at 4.31 Å)", "Ba2": "8 In at 3.67 Å and 6 Ba (4 at 4.21, 1 at 4.30 and 1 at 4.31 Å)", "Ag": "8 Ba at 3.61 Å [cube]", "In1": "8 Ba at 3.67 Å", "In2": "8 Ba (4 at 3.67 and 4 at 3.68 Å)"}, "lowest_mixture_of_other_formulas": [{"formula": "BaIn", "space_group": "Cmcm", "share_of_atoms": 0.75, "formation_energy_eV_per_atom": -0.579, "structure_is_from": "the Materials Project"}, {"formula": "BaAg", "space_group": "Pnma", "share_of_atoms": 0.25, "formation_energy_eV_per_atom": -0.267, "structure_is_from": "the Materials Project"}], "energy_above_that_mixture_meV_per_atom": 56}, "structure": {"cell": {"a": 4.207, "c": 17.023}, "sites": [["Ba", "2g", 0, 0, 0.1205], ["Ba", "2g", 0, 0, 0.3738], ["Ag", "1c", 0.5, 0.5, 0], ["In", "1d", 0.5, 0.5, 0.5], ["In", "2h", 0.5, 0.5, 0.2477]], "relaxed_in": "r²SCAN", "before_relaxation": {"source": "a calculated one from the Alexandria database", "space_group": "P4/mmm", "cell": {"a": 4.23, "c": 17.045}, "sites": [["Ba", "2g", 0, 0, 0.1216], ["Ba", "2g", 0, 0, 0.3742], ["Ag", "1c", 0.5, 0.5, 0], ["In", "1d", 0.5, 0.5, 0.5], ["In", "2h", 0.5, 0.5, 0.2491]]}}, "notes_on_the_results": {"notes": ["The relaxed crystal is itself among the listed phases, one from Alexandria.", "The magnetic order is undecided, since the lowest states are too close to rank with confidence. Only some starts reach its moments, and DFT often gives such a metal moments that the real one lacks, so this one's may not be real."]}, "run_times": {"relaxation_and_ground_state": ["The learned potential PET-MAD, first guess at the structure, which DFT may not use (8 atoms): 12 s on 4 vCPUs (AMD EPYC).", "r²SCAN single point, 12 runs: from 7 s (8 atoms, 100 k-points, light settings) to 1.8 min (16 atoms, 50 k-points, spin-polarised, light settings) on 4 vCPUs, summing to 6.4 min.", "r²SCAN single point, 6 runs (16 atoms, spin-polarised, light settings): from 15 s (64 k-points) to 27 s (50 k-points) on 16 vCPUs (AMD EPYC), summing to 2.0 min.", "r²SCAN relaxation, 6 runs: from 10 s (8 atoms, 243 k-points, 4 steps) to 64 s (16 atoms, 144 k-points, spin-polarised, 3 steps) on 16 vCPUs (AMD EPYC), summing to 2.9 min.", "r²SCAN single point with band energies (16 atoms, 144 k-points, bands at 63 k-points, spin-polarised): 49 s on 16 vCPUs (AMD EPYC).", "Together these used 2.0 vCPU-hours."]}}